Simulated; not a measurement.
{"formula": "Eu2Pb", "space_group": "Pnma", "property": "magnetic ordering temperature, exchange couplings and magnons", "method": {"name": "r²SCAN+U (U = 5.4 eV on Eu) linear response, with a classical Monte Carlo", "program": "The DFT code and UppASD 6.0.2"}, "notes": ["The spins are turned slightly, with all the electrons free to relax, and the energy is mapped on E = −Σ J e·e over pairs of unit vectors, so a positive J favours parallel spins.", "The Curie–Weiss temperature is much rougher than an ordering temperature, and can have the wrong sign where couplings compete.", "A coupling's neighbours are the number of such pairs that an atom of its first site has, on average.", "An element's sites are numbered as they come in the structure.", "The values leave out spin–orbit coupling.", "The remaining notes are on the crystal's structure and ground state.", "r²SCAN puts Eu's filled 4f levels too high, which narrows the gap of a compound of divalent Eu or closes it, and its volume can be 5% too small.", "r²SCAN can choose the wrong magnetic order in a metal."], "caution": "Some of these results are doubtful; see the notes after them.", "structure": {"cell": {"a": 7.462, "b": 5.519, "c": 9.945}, "sites": [["Eu", "4c", 0.0114, 0.25, 0.2151], ["Eu", "4c", 0.2033, 0.25, 0.5842], ["Pb", "4c", 0.2426, 0.25, 0.9112]], "relaxed_in": "r²SCAN", "starting_structure": "a calculated one from the Open Quantum Materials Database"}, "values": {"neel_temperature_K": 120, "mean_field_temperature_K": 166, "curie_weiss_temperature_K": -7.3, "model_keeps_the_order": true, "magnon_bandwidth_meV": 20, "mean_spins_with_what_they_induce_μB": {"Eu1": 7.14, "Eu2": 7.1}, "chief_couplings": [{"pair": "Eu1–Eu2", "distance_Å": 3.72, "neighbours": 2, "spins": "parallel", "J_meV": 4.4}, {"pair": "Eu1–Eu2", "distance_Å": 3.76, "neighbours": 2, "spins": "parallel", "J_meV": 4.9}, {"pair": "Eu1–Eu2", "distance_Å": 3.76, "neighbours": 1, "spins": "opposed", "J_meV": 3.5}, {"pair": "Eu1–Eu2", "distance_Å": 3.94, "neighbours": 1, "spins": "opposed", "J_meV": 3.3}, {"pair": "Eu1–Eu2", "distance_Å": 6.44, "neighbours": 1, "spins": "opposed", "J_meV": -3.6}, {"pair": "Eu1–Eu2", "distance_Å": 6.68, "neighbours": 2, "spins": "opposed", "J_meV": -3.4}, {"pair": "Eu1–Eu1", "distance_Å": 3.79, "neighbours": 2, "spins": "parallel", "J_meV": 9.3}, {"pair": "Eu2–Eu2", "distance_Å": 5.73, "neighbours": 4, "spins": "opposed", "J_meV": -2.5}]}, "measured": ["Measured: Curie-Weiss temperature -7 K (PbCl2 type).", "Measured: Néel temperature 42 K (PbCl2 type, upper of two susceptibility peaks, other at 32 K)."], "ground_state": {"method": "r²SCAN", "program": "dft", "energy_above_hull_meV_per_atom": 0, "magnetic_order": "antiferromagnetic"}, "notes_on_the_results": {"notes": ["Europium's couplings are weak, so they can be sensitive to the PAW data, to the U, and to the orbitals on which that acts, which here are orthogonalised pseudo-atomic ones.", "In this calculation it is a metal.", "All of one atom's couplings add up to: Eu1 +52.1, Eu2 +29.2 meV. In such a sum each counts as positive where it favours this order. The model fades them out between 7 and 14 Å, and each sum is of the faded ones, though the chief couplings are given whole. Couplings that aren't listed change these sums markedly. In the model, parallel spins lie 21 meV per spin above this order, with the structure held.", "In the model this order is stable against every small turn, so no spiral, canting or other order lies lower.", "Couplings that oppose this order cancel 30% of those that favour it. The Monte Carlo's figure is sensitive to errors in that share.", "The magnons are from linear spin-wave theory without anisotropy, and long waves travel at 4.1 km/s in the fastest direction and 2.4 in the slowest. But that isn't given as a value, since its k-mesh doesn't give the distant couplings on which a metal's long waves depend. The higher magnons would be broadened by the electrons' spin flips.", "The response is on a k-mesh of 90 points, with a smearing of 0.05 eV. The DFT code warned that this mesh is coarse for partly filled bands, so the couplings may be far off."]}, "run_times": {"this_property": ["r²SCAN+U single point (12 atoms, 54 k-points, spin-polarised, light settings): 38 s on 4 vCPUs (AMD EPYC).", "r²SCAN+U single point with exchange couplings (12 atoms, 90 k-points, spin-polarised): 20 min on 60 vCPUs (Intel Xeon).", "UppASD, classical Heisenberg Monte Carlo temperature scan with the model's ground state and spin waves (8 spins and 880 couplings per cell, supercells of some thousands of spins): 2.8 min on 2 vCPUs (AMD EPYC).", "Together these used 20 vCPU-hours."]}}